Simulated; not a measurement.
{"formula": "Ni7PdPt4", "space_group": "P-1", "property": "relaxed structure and formation energy", "method": {"name": "r²SCAN", "program": "dft", "known_error": "On magnetic metals in our tests, it missed measured formation enthalpies by 0.08 eV per atom and volumes by 2% on average. Its competing phases and elements may have used any of our builds. Put on one zero, their energies agreed within 0.13 meV per atom in nine of ten, but about one magnetic run in fifty ended in another state."}, "notes": ["A learned potential took the relaxation's first steps, and DFT finished it. No distortion of lower symmetry was looked for, except any that an order of spins or orbitals brings, so the crystal may be unstable against one.", "The values with spin–orbit coupling rest on a further run, with no atom moved and the spins started along c. All the others leave it out.", "The hull is built from a list of measured and predicted phases of these elements, in the same method. Most of those were relaxed by a learned potential and then loosely by DFT, which in a few left the potential's cell as it was.", "In our tests the cohesive energies of 22 transition metals missed by 0.4 eV per atom on average, and a compound carries its elements' errors in proportion.", "The states at the Fermi level are averaged over about 0.1 eV.", "A label such as Ni1 counts that element's sites, in the structure's order.", "The formation energy is relative to ferromagnetic fcc Ni, fcc Pd (ferromagnetic in r²SCAN, unlike the real metal; the moments lower that metal by about 10 meV per Pd atom) and fcc Pt.", "Our list of phases has no other structure of this formula, so none was compared.", "r²SCAN can give a metal moments that are too large, or that the real one lacks, and can choose the wrong order."], "structure": {"cell": {"a": 5.205, "b": 5.846, "c": 5.862, "alpha": 73.15, "beta": 78.33, "gamma": 64.31}, "sites": [["Ni", "1a", 0, 0, 0], ["Ni", "2i", 0.1666, 0.3338, 0.6713], ["Ni", "2i", 0.2465, 0.502, 0.9967], ["Ni", "2i", 0.4131, 0.8346, 0.6647], ["Pd", "1d", 0.5, 0, 0], ["Pt", "2i", 0.0841, 0.1779, 0.3307], ["Pt", "2i", 0.3317, 0.6582, 0.3226]], "relaxed_in": "r²SCAN", "before_relaxation": {"source": "a calculated one from the Alexandria database", "space_group": "P-1", "cell": {"a": 5.252, "b": 5.863, "c": 5.935, "alpha": 73.06, "beta": 78.07, "gamma": 64.32}, "sites": [["Ni", "1a", 0, 0, 0], ["Ni", "2i", 0.1694, 0.3292, 0.6708], ["Ni", "2i", 0.2465, 0.5066, 0.9966], ["Ni", "2i", 0.412, 0.8374, 0.6648], ["Pd", "1d", 0.5, 0, 0], ["Pt", "2i", 0.0831, 0.1795, 0.3296], ["Pt", "2i", 0.3326, 0.6554, 0.3252]]}}, "values": {"formation_energy_eV_per_atom": -0.06, "energy_above_hull_meV_per_atom": 41, "cohesive_energy_eV_per_atom": 5.01, "band_gap_eV": 0.0, "states_at_fermi_level_per_eV_per_atom": 1.06, "unenhanced_sommerfeld_coefficient_mJ_per_K2_per_mol_of_atoms": 2.5, "density_g_per_cm3": 14.06, "volume_Å3_per_atom": 12.77, "magnetic_order": "ferromagnetic", "kind_of_order_is_decided_in_this_method": true, "net_moment_μB_per_formula_unit": 7.65, "formation_energy_with_spin_orbit_eV_per_atom": -0.056, "band_gap_with_spin_orbit_eV": 0.0, "states_at_fermi_level_with_spin_orbit_per_eV_per_atom": 1.12, "dimensions_of_bonding": 3, "is_polar": false, "nearest_neighbours_Å": {"Ni–Pt": 2.53, "Ni–Ni": 2.56, "Ni–Pd": 2.6}, "neighbours": {"Ni1": "4 Pt (2 at 2.59 and 2 at 2.63 Å), 2 Pd at 2.60 Å and 6 Ni (2 at 2.62, 2 at 2.63 and 2 at 2.65 Å) [cuboctahedron]", "Ni2 and Ni4": "6 Ni at 2.56 to 2.67 Å, 5 Pt at 2.57 to 2.68 Å and 1 Pd at 2.60 to 2.62 Å [cuboctahedron]", "Ni3": "4 Pt at 2.53 to 2.60 Å, 7 Ni at 2.56 to 2.66 Å and 1 Pd at 2.64 Å [cuboctahedron]", "Pd": "8 Ni (4 at 2.60, 2 at 2.62 and 2 at 2.64 Å) and 4 Pt (2 at 2.64 and 2 at 2.65 Å) [cuboctahedron]", "Pt1 and Pt2": "8 Ni at 2.53 to 2.68 Å, 1 Pd at 2.64 to 2.65 Å and 3 Pt at 2.69 to 2.75 Å [cuboctahedron]"}, "lowest_mixture_of_other_formulas": [{"formula": "Ni3Pt", "space_group": "Pm-3m", "share_of_atoms": 0.444, "formation_energy_eV_per_atom": -0.09, "structure_is_from": "the Materials Project"}, {"formula": "NiPt", "space_group": "P4/mmm", "share_of_atoms": 0.444, "formation_energy_eV_per_atom": -0.132, "structure_is_from": "the Materials Project"}, {"formula": "NiPd3", "space_group": "P4/mmm", "share_of_atoms": 0.111, "formation_energy_eV_per_atom": -0.023, "structure_is_by_analogy": true}], "energy_above_that_mixture_meV_per_atom": 41}, "run_times": {"relaxation_and_ground_state": ["The learned potential PET-OMat, first guess at the structure, which DFT may not use (12 atoms): 7 s on 4 vCPUs (Intel Xeon).", "r²SCAN single point (12 atoms, 72 k-points, spin-polarised): 55 s on 4 vCPUs (Intel Xeon).", "r²SCAN single point, 51 runs: from 8 s (12 atoms, 336 k-points, light settings) to 3.3 min (24 atoms, 168 k-points, spin-polarised, light settings) on 16 vCPUs, summing to 58 min.", "r²SCAN relaxation, 3 runs (spin-polarised): from 56 s (12 atoms, 294 k-points, 7 steps) to 2.2 min (12 atoms, 693 k-points, 4 steps) on 16 vCPUs, summing to 4.2 min.", "r²SCAN single point with band energies, 3 runs (12 atoms, 693 k-points, bands at 268 k-points, spin-polarised): 62 s to 3.4 min each on 16 vCPUs, summing to 5.5 min.", "r²SCAN single point with density of states (12 atoms, 140 k-points, 1,120-point k-mesh for the density of states, spin-polarised): 25 s on 16 vCPUs (AMD EPYC).", "r²SCAN+SOC single point with density of states (12 atoms, 140 k-points, 1,120-point k-mesh for the density of states): 2.4 min on 16 vCPUs (AMD EPYC).", "Together these used 19 vCPU-hours."]}}